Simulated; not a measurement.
{"formula": "Hg2Mo2O7", "space_group": "P2/c", "property": "spin–orbit splittings at the band edges", "method": {"name": "r²SCAN with spin–orbit coupling", "program": "dft", "known_error": "In our tests on 11 semiconductors with no atom heavier than tellurium, r²SCAN's split-off energies were typically 5% under the measured ones (in Carrier and Wei, arXiv:cond-mat/0403409), while its gaps are usually too narrow, and its spin splittings have had only one test against measurement (Sakano et al., arXiv:1205.3005)."}, "notes": ["The bands, and so the gap, were made self-consistent with spin–orbit coupling, with no atom moved.", "The crystal has an inversion, which with time reversal keeps every level twofold, so no band's spins are split.", "Coordinates of k are in the reciprocal axes of the conventional cell.", "The remaining notes are on the crystal's structure and ground state.", "The gap in r²SCAN is typically 20 to 30% too narrow, by our tests."], "structure": {"cell": {"a": 6.028, "b": 3.982, "c": 14.442, "beta": 104.71}, "sites": [["Hg", "4g", 0.1447, 0.1638, 0.0635], ["Mo", "4g", 0.3109, 0.4717, 0.8158], ["O", "2e", 0, 0.4501, 0.25], ["O", "4g", 0.294, 0.467, 0.4312], ["O", "4g", 0.3099, 0.0363, 0.8042], ["O", "4g", 0.3656, 0.4604, 0.1688]], "relaxed_in": "r²SCAN", "starting_structure": "a calculated one from the Materials Project"}, "values": {"r²SCAN_gap_without_the_coupling_eV": 2.52, "r²SCAN_gap_with_the_coupling_eV": 2.52, "valence_top_at": "zone-boundary point k = (0, 0.5, 0)", "conduction_bottom_at": "near k = (0.33, 0, −0.25)", "valence_spin_splitting_meV": 0, "valence_spin_splitting_coefficient_α_eV_Å": 0, "conduction_spin_splitting_meV": 0, "conduction_spin_splitting_coefficient_α_eV_Å": 0}, "ground_state": {"method": "r²SCAN", "program": "dft", "energy_above_hull_meV_per_atom": 0, "magnetic_order": "none"}, "notes_on_the_results": {"notes": ["Without the coupling, neither edge is a threefold level that lies clear of the other bands, so no split-off energy is given."]}, "run_times": {"this_property": ["r²SCAN+SOC single point with band energies (22 atoms, 36 k-points, with a search for the band edges over many further k-points): 20 s on 16 vCPUs (AMD EPYC)."]}}